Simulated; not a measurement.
{"title": "Selective deposition: binding and first reactions of Ru(EtCp)(NC₄H₄) [(ethylcyclopentadienyl)(pyrrolyl)ruthenium] on amorphous Si₃N₄ with 4.3 NH₂ and 4.3 NH per nm²", "notation": "A star marks what is bound to the surface. EtCp is ethylcyclopentadienyl and NC₄H₄ is pyrrolyl.", "series": [{"series": "Selective deposition: Ru(EtCp)(NC₄H₄) [(ethylcyclopentadienyl)(pyrrolyl)ruthenium] on each surface", "what_changes": "the surface"}, {"series": "Selective deposition: each precursor on amorphous Si₃N₄ with 4.3 NH₂ and 4.3 NH per nm²", "what_changes": "the precursor"}], "method": {"slab": "The slab was cut from a glass that learned NEP potentials quenched from the melt, and that r²SCAN+rVV10 relaxed to zero stress. Its lower part is held, and the cut bonds there are capped with H. The learned PET-MAD-S 1.6 annealed both the glass and the slab's top, and r²SCAN+rVV10 then chose among several forms. For this record DFT relaxed all but the 39 held atoms of the slab's 105 (Si₃₁N₄₆H₂₈), in a periodic cell of 10.73 by 10.87 Å at 87° (1.16 nm²) that is 32.5 Å high.", "dft": "Plane-wave PAW DFT, with a cutoff of 510 eV (around which the plane waves fade out), the Γ point alone, Gaussian smearing of 0.01 eV and a dipole correction. Each gas is one molecule in a box, at the same cutoff. Structures were converged on r²SCAN+rVV10's own forces, to 0.03 eV/Å unless a doubt says otherwise, by our optimiser, in which a learned potential only chooses the next point. Each energy is then a single point with a search for lower electronic states, magnetic ones included. The values in HSE06-D3(BJ), optB88-vdW, rev-vdW-DF2 and ωB97M-V are such single points on r²SCAN+rVV10's structures, and not those methods' own minima or saddles.", "search_for_poses": "Poses of the whole molecule were proposed by the learned potential PET-MAD-S 1.6.0 and another learned potential, from 240 starts and by brief heating. DFT relaxed 7 of the lowest. The bound state is the lowest that stayed whole, of those and of the reactions' own starts, and a lower one may exist.", "search_for_reactions": "The sorts of reaction were chosen by rule, from the molecule's groups and the face's sites. Each was searched with the potential PET-MAD (PET-MAD-S 1.6, learned from r²SCAN without spin), with D3(BJ) added, from many docked starts at a few sites of each kind and from the lowest poses, by climbing from half-made bonds and by driving them. A second search with a learned potential proposed further paths. DFT followed the likeliest paths of the likeliest sorts, going by their tops and by how firmly their products are held. A product is its own path's, and a lower one may lie at another site. A saddle has a negative curvature in DFT, and was followed down on both sides. No barrier was searched for between the gas, the bound state and a path's own start. A lower path, or another reaction altogether, may exist.", "warnings": "The optimiser's points go through the program's interface for dynamics, which can warn of a trajectory's energy whenever the search jumps to an unrelated structure. A real change of electronic state at a given structure shows against its single point, and is then listed as a doubt.", "states": "All of these are r²SCAN+rVV10's, unless a key names another method. An atom's number is its place in the cell, and a bonded neighbour is any atom within about 1.3 times the sum of the covalent radii, which at a saddle can be a mere contact. Energies count from the surface before the step, with any arriving gas far away. An imaginary wavenumber is from DFT's curvature along a direction that the optimiser's model gave, so its size is a lower limit. Atoms' moments are Hirshfeld's. A slab's gap and edges are those of the whole thin slab at its k-points, surface states and underside included, so they aren't the material's own. Where a molecule has no bound empty level, its LUMO is a state of its box. The dipole is the whole cell's, and is positive where its positive end is on top. Lists of vibrations hold the other atoms still, and so can give a smaller imaginary one. Positions are those of the molecule and the atoms that hold it, with the vacuum along +z."}, "known_errors": ["This method's transition states missed our check against measurements: r²SCAN+rVV10 put 18 of 19, mostly of small molecules on silicon and metals, lower against the gas than experiments do, and was off by 0.38 eV on average (76% of their mean size, or 3.7 decades in a rate at 250 °C), and rev-vdW-DF2 by 0.30 eV (59%). A second check judged r²SCAN+rVV10's mean errors by pass marks that we fixed beforehand. Its measurements are mostly of small molecules, and its desorptions mostly of weakly bound ones, near 200 K. The 55 free-energy barriers to desorption from metals were 22% off, mostly too high, which passes, but is no better than guessing one value for all (rev-vdW-DF2 was 30% off, mostly too low, and misses). Without Au and Ag r²SCAN+rVV10's error is 32%, which would miss. The 31 on bare oxides and graphite were 18% off, which passes (rev-vdW-DF2 was 29% off, and misses). The 20 prefactors of desorption were 1.5 decades off, mostly too high, which only just passes, but is no better than guessing one value for all. The 16 free-energy barriers to a first reaction on metals were 26% off, mostly too low, which misses (rev-vdW-DF2 was 26% off, mostly too low, and misses). The 14 free-energy barriers to a layer's decomposition on metals were 51% off, mostly too high, which misses, and is no better than guessing one value for all (rev-vdW-DF2 was 50% off, and misses). The worst was four times too high, in a perfect layer that left its fragments no free site, and 3 more layers gave no value. The 10 chances that a precursor reacts at a collision were 4.2 decades off, too high in 8, which misses, and is no better than guessing one value for all (rev-vdW-DF2 was 4.0 decades off, too high in 8, and misses). About half of those references are our estimates from the dose that saturates a face, whereas the calculation is for its best site. The 12 chances that H₂ or CH₄ reacts at a collision with a metal were 1.6 decades off, too high in 12, which passes (rev-vdW-DF2 was 1.0 decades off, too high in 10, and passes). The 43 full layers' densities were 27% off, which misses. On metals the outcome was right for 42 of 43 molecules that react on heating, and 18 of 27 that leave whole, which misses. Another 5 of its slowest cases hadn't ended. No rate was checked for a precursor of Mo, Ru or Hf, on a native oxide, or for any precursor on a layer.", "In r²SCAN+rVV10, 39 bound states moved by 0.02 eV on average (1% of the binding), and by 0.2 eV at most. The tops of 34 fastest reactions moved by 0.11 eV (11% of the barrier): four were lower by 0.1 to 0.5 eV, and three were higher, the worst by 0.8 and 1.2 eV. Once a slower reaction's top fell by 0.5 eV, which made it the fastest. Both searches share their potentials and their rules for sites, so they can miss the same path.", "Outside the rates, energies are electronic ones, extrapolated to no smearing, with no zero-point, thermal or entropy terms and no spin–orbit coupling. They hold for this slab and coverage, and the slab's size wasn't varied for this case.", "The face is one ideal slab, without steps, defects or impurities other than any that its description names, and it carries one such molecule in each cell.", "These are calculated steps on ideal slabs, and no forecast of whether or where a film grows, even where the methods agree. A rule that we built on such steps called 22 of 50 published cases of selective deposition rightly (44%), where always saying “no selectivity” gets 25.", "The Si₃N₄ slab isn't in its lowest form. The values here count from the slab as it was prepared, unless they say otherwise."], "doubts": ["This is one patch of 1.2 nm² of one glass, whose sites differ from each other and from other patches'. Its top has tetrahedra that share an edge, which may be unusually reactive."], "binding": {"value": {"quantity": "adsorption energy, which is negative where it binds. With its sign turned it's the barrier to desorption, if none lies in the way of adsorption", "eV": {"r²SCAN+rVV10": -0.95, "HSE06-D3(BJ)": -1.05, "optB88-vdW": -1.13, "rev-vdW-DF2": -0.86, "ωB97M-V": -1.06}, "agreement": "The slab's 5 methods with dispersion agree on the sign, and span 0.27 eV, or 28% of r²SCAN+rVV10's value."}, "relaxed_poses_above_the_lowest_in_r²SCAN+rVV10_eV": "0.00, 0.01, 0.06, 0.07, 0.23, 0.31, 0.85 (it reacted). These are the relaxations' own energies, before any search for a lower magnetic state.", "held_by": "2 hydrogen bonds between its N and the face's H", "shortest_distances_Å": {"its N to the face's H": 2.08}, "states": {"the surface alone": {"bonded_neighbours_Å": {"H88": "N67 1.01", "H102": "N100 1.01"}, "bader_charges_e": {"H88": 0.45, "H102": 0.38}, "gap_eV": {"r²SCAN+rVV10": 3.77, "HSE06-D3(BJ)": 4.4}, "band_edges_from_the_vacuum_eV": {"r²SCAN+rVV10": {"highest_filled": -4.53, "lowest_empty": -0.76}, "HSE06-D3(BJ)": {"highest_filled": -5.15, "lowest_empty": -0.75}}, "dipole_e_Å": 0.48}, "the free molecule": {"bonded_neighbours_Å": {"Ru106": "9 C at 2.16 to 2.20, N123 2.19", "N123": "C124 1.38, C127 1.38, Ru106 2.19"}, "bader_charges_e": {"Ru106": 0.7, "N123": -1.08}, "homo_lumo_gap_eV": {"r²SCAN+rVV10": 4.0, "HSE06-D3(BJ)": 5.22}}, "the bound molecule": {"bonded_neighbours_Å": {"H88": "N67 1.02", "H102": "N100 1.01", "Ru106": "9 C at 2.15 to 2.20, N123 2.19", "N123": "C124 1.38, C127 1.38, Ru106 2.19"}, "bader_charges_e": {"H88": 0.43, "H102": 0.43, "Ru106": 0.69, "N123": -1.14, "sum over the atoms from the gas": 0.01}, "gap_eV": {"r²SCAN+rVV10": 3.3, "HSE06-D3(BJ)": 4.23}, "dipole_e_Å": 0.76}}, "vibrations": {"method": "r²SCAN+rVV10, harmonic, with imaginary wavenumbers written as negative", "moving_atoms": "C11H15NRu", "zero_point_energy_less_the_reactants_eV": 0.04, "wavenumbers_per_cm": [3398, 3306, 3244, 3233, 3225, 3225, 3219, 3213, 3203, 3193, 3093, 3089, 3065, 3020, 3012, 1510, 1489, 1486, 1472, 1434, 1422, 1415, 1397, 1386, 1383, 1373, 1338, 1294, 1285, 1246, 1233, 1230, 1221, 1131, 1101, 1083, 1076, 1068, 1058, 1051, 1032, 1028, 1022, 979, 919, 911, 888, 887, 877, 858, 852, 845, 836, 830, 818, 811, 782, 712, 684, 644, 609, 600, 592, 546, 484, 442, 421, 397, 382, 334, 329, 257, 241, 180, 157, 121, 95, 71, 67, 55, 46, 32, 24, 16]}, "positions_Å": "N67 16.60 20.13 12.62; H88 16.69 20.01 13.63; N100 18.45 18.29 14.08; H102 18.10 19.10 14.57; Ru106 18.60 21.22 17.00; C107 20.25 20.77 18.33; C108 20.55 20.22 17.05; C109 20.87 18.79 16.74; C110 22.30 18.44 17.15; C111 20.60 21.32 16.12; C112 20.33 22.52 16.83; C113 20.11 22.19 18.20; H114 20.14 20.20 19.25; H115 20.72 18.62 15.67; H116 20.17 18.14 17.26; H117 22.57 17.43 16.83; H118 22.42 18.49 18.24; H119 23.02 19.15 16.72; H120 20.82 21.22 15.07; H121 20.29 23.52 16.42; H122 19.88 22.88 19.00; N123 17.02 20.49 15.67; C124 16.90 19.89 16.91; C125 16.64 20.86 17.92; C126 16.61 22.12 17.26; C127 16.85 21.85 15.89; H128 16.97 18.82 17.01; H129 16.49 20.67 18.97; H130 16.43 23.08 17.70; H131 16.88 22.54 15.06"}, "reactions": [{"sort": "exchange of its NC₄H₄ with the face's N–H", "equation": "N–H* + Ru(EtCp)(NC₄H₄) → N–Ru(EtCp)* + pyrrole", "reacting_bonds": {"where_the_path's_search_began": "at an NH₂ bonded to one Si, with the proton of a neighbour, an NH bonded to two Si", "bonds_to_form": ["H88–N123", "Ru106–N100"], "bonds_to_break": ["N67–H88"], "pairs_that_the_search_drew_together": ["H101–N67"], "bonds_free_to_break_or_stay": ["Ru106–N123", "Ru106–C124", "Ru106–C125", "Ru106–C126", "Ru106–C127", "N100–H101"]}, "outcome": "Two saddles were found on the path. The product has a lower form, which DFT relaxed from another start, and the way to it wasn't calculated.", "doubts": ["Its rate, and any one energy for its whole equation, let the by-product leave as the product takes its settled form, which has more bonds to the face. No barrier to that was searched for, so the rate is an upper limit."], "values": [{"quantity": "barrier, from the bound molecule to the highest saddle", "eV": {"r²SCAN+rVV10": 1.22, "HSE06-D3(BJ)": 1.31, "optB88-vdW": 1.17, "rev-vdW-DF2": 1.17, "ωB97M-V": 1.55}, "agreement": "The slab's 5 methods with dispersion span 0.38 eV, or 31% of r²SCAN+rVV10's value."}, {"quantity": "energy of the highest saddle, from the reactants apart", "eV": {"r²SCAN+rVV10": 0.28, "HSE06-D3(BJ)": 0.26, "optB88-vdW": 0.04, "rev-vdW-DF2": 0.31, "ωB97M-V": 0.49}, "agreement": "The slab's 5 methods with dispersion agree on the sign, and span 0.45 eV, or 161% of r²SCAN+rVV10's value."}, {"quantity": "reaction energy with all the products on the surface, from the reactants apart", "eV": {"r²SCAN+rVV10": 0.21, "HSE06-D3(BJ)": 0.16, "optB88-vdW": -0.06, "rev-vdW-DF2": 0.22, "ωB97M-V": 0.35}, "agreement": "The slab's 5 methods with dispersion disagree on the sign, and span 0.41 eV, or 195% of r²SCAN+rVV10's value."}, {"quantity": "reaction energy with the by-product in the gas, from the reactants apart", "eV": {"r²SCAN+rVV10": 1.52, "HSE06-D3(BJ)": 1.42, "optB88-vdW": 1.2, "rev-vdW-DF2": 1.41, "ωB97M-V": 1.58}, "agreement": "The slab's 5 methods with dispersion agree on the sign, and span 0.38 eV, or 25% of r²SCAN+rVV10's value."}, {"quantity": "the same, with the product in its settled form", "eV": {"r²SCAN+rVV10": 0.75, "HSE06-D3(BJ)": 0.66, "optB88-vdW": 0.47, "rev-vdW-DF2": 0.66, "ωB97M-V": 0.85}, "agreement": "The slab's 5 methods with dispersion agree on the sign, and span 0.38 eV, or 51% of r²SCAN+rVV10's value."}, {"quantity": "desorption energy of the by-product, which includes the surface's relaxation afterwards, with no barrier searched for", "eV": {"r²SCAN+rVV10": 1.31, "HSE06-D3(BJ)": 1.26, "optB88-vdW": 1.26, "rev-vdW-DF2": 1.19, "ωB97M-V": 1.23}, "agreement": "The slab's 5 methods with dispersion agree on the sign, and span 0.12 eV, or 9% of r²SCAN+rVV10's value."}], "states": [{"state": "the path's start", "is": "a minimum", "energy_eV": -0.92, "lengths_Å": {"H88–N123": 2.09, "Ru106–N100": 3.97, "N67–H88": 1.02, "H101–N67": 2.6, "Ru106–N123": 2.18, "Ru106–C124": 2.16, "Ru106–C125": 2.2, "Ru106–C126": 2.2, "Ru106–C127": 2.16, "N100–H101": 1.01}, "bonded_neighbours_Å": {"N67": "H88 1.02, Si60 1.73, Si52 1.76", "H88": "N67 1.02", "N100": "H102 1.01, H101 1.01, Si64 1.71", "H101": "N100 1.01", "Ru106": "9 C at 2.16 to 2.20, N123 2.18", "N123": "C124 1.38, C127 1.38, Ru106 2.18", "C124": "H128 1.08, N123 1.38, C125 1.42, Ru106 2.16", "C125": "H129 1.08, C124 1.42, C126 1.42, Ru106 2.20", "C126": "H130 1.08, C127 1.42, C125 1.42, Ru106 2.20", "C127": "H131 1.08, N123 1.38, C126 1.42, Ru106 2.16"}, "bader_charges_e": {"N67": -2.02, "H88": 0.43, "N100": -1.59, "H101": 0.42, "Ru106": 0.69, "N123": -1.12, "C124": 0.32, "C125": -0.11, "C126": -0.11, "C127": 0.32, "sum over the atoms from the gas": 0.0}, "gap_eV": {"r²SCAN+rVV10": 3.36, "HSE06-D3(BJ)": 4.22}, "dipole_e_Å": 0.77}, {"state": "saddle 1", "is": "a saddle", "energy_eV": 0.2, "lengths_Å": {"H88–N123": 1.98, "Ru106–N100": 2.65, "N67–H88": 1.03, "H101–N67": 2.23, "Ru106–N123": 2.76, "Ru106–C124": 2.69, "Ru106–C125": 2.3, "Ru106–C126": 2.15, "Ru106–C127": 2.33, "N100–H101": 1.01}, "angles_deg": {"N67–H88–N123": 169, "Ru106–N123–H88": 112, "N123–Ru106–N100": 64, "C124–Ru106–N100": 69, "C125–Ru106–N100": 100, "C126–Ru106–N100": 118, "C127–Ru106–N100": 88, "H101–N100–Ru106": 82}, "imaginary_wavenumber_per_cm": 76, "bonded_neighbours_Å": {"N67": "H88 1.03, Si60 1.73, Si52 1.76", "H88": "N67 1.03", "N100": "H101 1.01, H102 1.01, Si64 1.74", "H101": "N100 1.01", "Ru106": "8 C at 2.09 to 2.33", "N123": "C124 1.34, C127 1.39", "C124": "H128 1.08, N123 1.34, C125 1.42", "C125": "H129 1.08, C124 1.42, C126 1.43, Ru106 2.30", "C126": "H130 1.08, C127 1.42, C125 1.43, Ru106 2.15", "C127": "H131 1.08, N123 1.39, C126 1.42, Ru106 2.33"}, "bader_charges_e": {"N67": -2.03, "H88": 0.43, "N100": -1.56, "H101": 0.43, "Ru106": 0.71, "N123": -1.2, "C124": 0.48, "C125": -0.14, "C126": -0.12, "C127": 0.3}, "gap_eV": {"r²SCAN+rVV10": 2.62, "HSE06-D3(BJ)": 3.76}, "dipole_e_Å": 0.54}, {"state": "intermediate 1", "is": "a minimum", "energy_eV": 0.01, "lengths_Å": {"H88–N123": 1.89, "Ru106–N100": 2.23, "N67–H88": 1.04, "H101–N67": 2.15, "Ru106–N123": 3.08, "Ru106–C124": 3.07, "Ru106–C125": 2.49, "Ru106–C126": 2.16, "Ru106–C127": 2.44, "N100–H101": 1.01}}, {"state": "saddle 2", "is": "a saddle", "energy_eV": 0.28, "lengths_Å": {"H88–N123": 1.23, "Ru106–N100": 2.19, "N67–H88": 1.37, "H101–N67": 1.79, "Ru106–N123": 3.08, "Ru106–C124": 3.08, "Ru106–C125": 2.53, "Ru106–C126": 2.16, "Ru106–C127": 2.44, "N100–H101": 1.03}, "angles_deg": {"N67–H88–N123": 166, "Ru106–N123–H88": 106, "N123–Ru106–N100": 62, "C124–Ru106–N100": 66, "C125–Ru106–N100": 91, "C126–Ru106–N100": 110, "C127–Ru106–N100": 84, "H101–N100–Ru106": 104}, "imaginary_wavenumber_per_cm": 867, "bonded_neighbours_Å": {"N67": "Si60 1.70, Si52 1.73", "H88": "N123 1.23", "N100": "H102 1.02, H101 1.03, Si64 1.77, Ru106 2.19", "H101": "N100 1.03", "Ru106": "8 C at 2.11 to 2.53, N100 2.19", "N123": "H88 1.23, C124 1.34, C127 1.39", "C124": "H128 1.09, N123 1.34, C125 1.41", "C125": "H129 1.08, C124 1.41, C126 1.43, Ru106 2.53", "C126": "H130 1.08, C127 1.41, C125 1.43, Ru106 2.16", "C127": "H131 1.08, N123 1.39, C126 1.41, Ru106 2.44"}, "bader_charges_e": {"N67": -2.19, "H88": 0.51, "N100": -1.54, "H101": 0.46, "Ru106": 0.75, "N123": -1.27, "C124": 0.48, "C125": -0.12, "C126": -0.11, "C127": 0.3}, "gap_eV": {"r²SCAN+rVV10": 2.38, "HSE06-D3(BJ)": 3.47}, "dipole_e_Å": 0.65}, {"state": "the path's end", "is": "a minimum", "energy_eV": 0.21, "lengths_Å": {"H88–N123": 1.06, "Ru106–N100": 2.17, "N67–H88": 1.81, "H101–N67": 1.73, "Ru106–N123": 3.06, "Ru106–C124": 3.11, "Ru106–C125": 2.59, "Ru106–C126": 2.16, "Ru106–C127": 2.38, "N100–H101": 1.05}, "bonded_neighbours_Å": {"N67": "Si60 1.69, Si52 1.71", "H88": "N123 1.06", "N100": "H102 1.02, H101 1.05, Si64 1.78, Ru106 2.17", "H101": "N100 1.05", "Ru106": "C113 2.11, C112 2.11, C111 2.16, C107 2.16, C126 2.16, C108 2.17, C127 2.38, N100 2.17", "N123": "H88 1.06, C124 1.35, C127 1.39", "C124": "H128 1.08, N123 1.35, C125 1.40", "C125": "H129 1.08, C124 1.40, C126 1.44", "C126": "H130 1.08, C127 1.41, C125 1.44, Ru106 2.16", "C127": "H131 1.08, N123 1.39, C126 1.41, Ru106 2.38"}, "bader_charges_e": {"N67": -2.25, "H88": 0.5, "N100": -1.54, "H101": 0.47, "Ru106": 0.77, "N123": -1.29, "C124": 0.47, "C125": -0.1, "C126": -0.1, "C127": 0.3}, "gap_eV": {"r²SCAN+rVV10": 1.87, "HSE06-D3(BJ)": 2.93}, "dipole_e_Å": 0.87}, {"state": "the surface after the step", "is": "a minimum", "lengths_Å": {"Ru106–N100": 1.94, "H101–N67": 1.01, "N100–H101": 2.12}, "bonded_neighbours_Å": {"N67": "H101 1.01, Si60 1.71, Si52 1.75", "N100": "H102 1.03, Si64 1.73, Ru106 1.94", "H101": "N67 1.01", "Ru106": "N100 1.94, C111 2.06, C112 2.07, C108 2.13, C113 2.16, C107 2.20"}, "bader_charges_e": {"N67": -2.03, "N100": -1.63, "H101": 0.43, "Ru106": 0.69}, "gap_eV": {"r²SCAN+rVV10": 2.27, "HSE06-D3(BJ)": 3.35}, "band_edges_from_the_vacuum_eV": {"r²SCAN+rVV10": {"highest_filled": -4.42, "lowest_empty": -2.15}, "HSE06-D3(BJ)": {"highest_filled": -5.03, "lowest_empty": -1.68}}, "dipole_e_Å": 0.54}, {"state": "the leaving gas", "is": "a molecule of C₄H₅N", "lengths_Å": {"H88–N123": 1.0}, "bonded_neighbours_Å": {"H88": "N123 1.00", "N123": "H88 1.00, C127 1.37, C124 1.37", "C124": "H128 1.08, N123 1.37, C125 1.37", "C125": "H129 1.08, C124 1.37, C126 1.42", "C126": "H130 1.08, C127 1.37, C125 1.42", "C127": "H131 1.08, N123 1.37, C126 1.37"}, "bader_charges_e": {"H88": 0.42, "N123": -1.3, "C124": 0.39, "C125": -0.02, "C126": -0.02, "C127": 0.39}, "homo_lumo_gap_eV": {"r²SCAN+rVV10": 5.07, "HSE06-D3(BJ)": 5.25}}, {"state": "the settled product", "bonded_neighbours_Å": {"N67": "H101 1.02, Si60 1.72, Si52 1.74", "N100": "H102 1.01, Si64 1.69, Ru106 1.97", "H101": "N67 1.02", "Ru106": "N100 1.97, N55 2.47, C107 2.09, C108 2.10, C113 2.13, C111 2.14, C112 2.20"}, "bader_charges_e": {"N67": -2.04, "N100": -1.65, "H101": 0.44, "Ru106": 0.73}, "gap_eV": {"r²SCAN+rVV10": 2.47, "HSE06-D3(BJ)": 3.73}, "dipole_e_Å": 0.33}], "vibrations_at_its_top": {"method": "r²SCAN+rVV10, harmonic, with imaginary wavenumbers written as negative", "moving_atoms": "C11H16N3Ru", "zero_point_energy_less_the_reactants_eV": -0.05, "wavenumbers_per_cm": [3460, 3223, 3216, 3213, 3205, 3192, 3188, 3186, 3178, 3162, 3097, 3095, 3060, 3020, 3016, 1599, 1555, 1503, 1491, 1484, 1482, 1476, 1470, 1425, 1413, 1392, 1386, 1378, 1369, 1336, 1309, 1288, 1250, 1245, 1231, 1138, 1125, 1096, 1072, 1070, 1058, 1046, 1044, 1029, 1025, 994, 980, 952, 913, 909, 903, 893, 879, 862, 859, 833, 830, 807, 792, 790, 775, 708, 683, 670, 646, 643, 600, 593, 584, 494, 484, 454, 432, 405, 336, 330, 257, 226, 216, 209, 200, 176, 153, 132, 121, 91, 84, 77, 52, 46, 36, 22, -844]}, "positions_Å": {"saddle 2": "Si52 4.67 7.98 11.64; Si60 4.40 10.67 12.26; Si64 7.94 7.48 12.51; N67 5.21 9.24 12.70; H88 4.72 8.92 13.95; N100 6.92 7.48 13.96; H101 6.30 8.27 13.75; H102 6.32 6.65 13.90; Ru106 7.34 7.67 16.10; C107 8.39 7.30 17.93; C108 8.79 6.32 16.94; C109 8.66 4.84 17.06; C110 9.94 4.18 17.56; C111 9.40 7.03 15.87; C112 9.32 8.44 16.13; C113 8.70 8.59 17.42; H114 7.91 7.07 18.87; H115 8.41 4.43 16.07; H116 7.82 4.60 17.73; H117 9.82 3.10 17.63; H118 10.22 4.56 18.55; H119 10.77 4.38 16.89; H120 9.76 6.57 14.96; H121 9.70 9.22 15.49; H122 8.51 9.54 17.92; N123 4.56 8.53 15.10; C124 4.36 7.25 15.43; C125 4.98 6.96 16.66; C126 5.52 8.19 17.15; C127 5.37 9.10 16.08; H128 3.84 6.58 14.76; H129 4.89 6.03 17.21; H130 5.75 8.43 18.18; H131 5.55 10.17 16.07", "the surface after the step": "Si52 4.71 7.94 11.61; Si60 4.37 10.71 12.26; Si64 7.89 7.50 12.56; N67 5.26 9.28 12.59; N100 6.97 7.52 14.02; H101 5.77 9.17 13.46; H102 6.04 7.09 13.99; Ru106 7.64 7.43 15.84; C107 8.26 7.18 17.93; C108 8.87 6.21 17.07; C109 8.78 4.72 17.20; C110 10.04 4.12 17.82; C111 9.63 6.93 16.08; C112 9.45 8.34 16.32; C113 8.59 8.48 17.47; H114 7.58 6.95 18.74; H115 8.63 4.29 16.20; H116 7.90 4.47 17.80; H117 9.96 3.04 17.90; H118 10.22 4.53 18.82; H119 10.92 4.34 17.21; H120 10.21 6.47 15.29; H121 9.88 9.14 15.73; H122 8.24 9.41 17.89"}}, {"sort": "exchange of its EtCp with the face's N–H", "equation": "N–H* + Ru(EtCp)(NC₄H₄) → N–Ru(NC₄H₄)* + EtCpH", "reacting_bonds": {"where_the_path's_search_began": "at an NH₂ bonded to one Si, with that group's own hydrogen", "bonds_to_form": ["H95–C112", "Ru106–N94"], "bonds_to_break": ["N94–H95"], "bonds_free_to_break_or_stay": ["Ru106–C107", "Ru106–C108", "Ru106–C111", "Ru106–C112", "Ru106–C113"]}, "outcome": "Three saddles were found on the path. The product has a lower form, which DFT reached by first holding it as a triplet, and the way to it wasn't calculated.", "doubts": ["Some of these results are doubtful; see the notes after them."], "values": [{"quantity": "barrier, from the bound molecule to the highest saddle", "eV": {"r²SCAN+rVV10": 2.09, "HSE06-D3(BJ)": 2.23, "optB88-vdW": 1.87, "rev-vdW-DF2": 1.92, "ωB97M-V": 2.54}, "agreement": "The slab's 5 methods with dispersion span 0.67 eV, or 32% of r²SCAN+rVV10's value."}, {"quantity": "energy of the highest saddle, from the reactants apart", "eV": {"r²SCAN+rVV10": 1.14, "HSE06-D3(BJ)": 1.17, "optB88-vdW": 0.74, "rev-vdW-DF2": 1.06, "ωB97M-V": 1.48}, "agreement": "The slab's 5 methods with dispersion agree on the sign, and span 0.74 eV, or 65% of r²SCAN+rVV10's value."}, {"quantity": "reaction energy with all the products on the surface, from the reactants apart", "eV": {"r²SCAN+rVV10": 0.87, "HSE06-D3(BJ)": 0.91, "optB88-vdW": 0.52, "rev-vdW-DF2": 0.84, "ωB97M-V": 1.22}, "agreement": "The slab's 5 methods with dispersion agree on the sign, and span 0.70 eV, or 80% of r²SCAN+rVV10's value."}, {"quantity": "reaction energy with the by-product in the gas, from the reactants apart", "eV": {"r²SCAN+rVV10": 3.01, "HSE06-D3(BJ)": 2.91, "optB88-vdW": 2.61, "rev-vdW-DF2": 2.85, "ωB97M-V": 2.95}, "agreement": "The slab's 5 methods with dispersion agree on the sign, and span 0.40 eV, or 13% of r²SCAN+rVV10's value."}, {"quantity": "the same, with the product in its settled form", "eV": {"r²SCAN+rVV10": 2.87, "HSE06-D3(BJ)": 2.62, "optB88-vdW": 2.68, "rev-vdW-DF2": 3.0, "ωB97M-V": 2.85}, "agreement": "The slab's 5 methods with dispersion agree on the sign, and span 0.38 eV, or 13% of r²SCAN+rVV10's value."}, {"quantity": "desorption energy of the by-product, which includes the surface's relaxation afterwards, with no barrier searched for", "eV": {"r²SCAN+rVV10": 2.14, "HSE06-D3(BJ)": 2.01, "optB88-vdW": 2.09, "rev-vdW-DF2": 2.02, "ωB97M-V": 1.72}, "agreement": "The slab's 5 methods with dispersion agree on the sign, and span 0.42 eV, or 20% of r²SCAN+rVV10's value."}], "notes": ["Where two minima follow each other on the path, the saddle between them wasn't located. They can differ in conformation or in bonding."], "states": [{"state": "saddle 2", "is": "a saddle", "energy_eV": 1.14, "lengths_Å": {"H95–C112": 2.86, "Ru106–N94": 2.0, "N94–H95": 1.55, "Ru106–C107": 2.16, "Ru106–C108": 2.17, "Ru106–C111": 2.16, "Ru106–C112": 2.21, "Ru106–C113": 2.15}, "angles_deg": {"N94–H95–C112": 100, "Ru106–C112–H95": 34, "H95–N94–Ru106": 52, "C107–Ru106–N94": 169, "C108–Ru106–N94": 151, "C111–Ru106–N94": 119, "C112–Ru106–N94": 111, "C113–Ru106–N94": 131}, "imaginary_wavenumber_per_cm": 963, "bonded_neighbours_Å": {"N94": "H96 1.02, Si62 1.75, Ru106 2.00", "H95": "Ru106 1.62", "Ru106": "H95 1.62, N94 2.00, N123 2.07, C113 2.15, C111 2.16, C107 2.16, C108 2.17, C112 2.21", "C107": "H114 1.08, C108 1.43, C113 1.44, Ru106 2.16", "C108": "C107 1.43, C111 1.45, C109 1.49, Ru106 2.17", "C111": "H120 1.08, C112 1.42, C108 1.45, Ru106 2.16", "C112": "H121 1.08, C111 1.42, C113 1.43, Ru106 2.21", "C113": "H122 1.08, C112 1.43, C107 1.44, Ru106 2.15"}, "bader_charges_e": {"N94": -1.45, "H95": 0.13, "Ru106": 0.86, "C107": -0.13, "C108": -0.08, "C111": -0.1, "C112": -0.11, "C113": -0.11}, "gap_eV": {"r²SCAN+rVV10": 1.61, "HSE06-D3(BJ)": 2.64}, "dipole_e_Å": 0.31, "other_bonds_since_the_reactants": "Ru106–C124, Ru106–C125, Ru106–C126 and Ru106–C127 parted"}, {"state": "the path's end", "is": "a minimum", "energy_eV": 0.87, "lengths_Å": {"H95–C112": 1.28, "Ru106–N94": 1.94, "N94–H95": 2.45, "Ru106–C107": 2.22, "Ru106–C108": 2.22, "Ru106–C111": 2.12, "Ru106–C112": 2.15, "Ru106–C113": 2.14}, "bonded_neighbours_Å": {"N94": "H96 1.02, Si62 1.73, Ru106 1.94", "H95": "C112 1.28, Ru106 1.77", "Ru106": "H95 1.77, N94 1.94, N123 2.04, C111 2.12, C113 2.14, C112 2.15, C108 2.22, C107 2.22", "C107": "H114 1.08, C113 1.41, C108 1.42, Ru106 2.22", "C108": "C107 1.42, C111 1.42, C109 1.49, Ru106 2.22", "C111": "H120 1.08, C108 1.42, C112 1.47, Ru106 2.12", "C112": "H121 1.09, H95 1.28, C111 1.47, C113 1.48, Ru106 2.15", "C113": "H122 1.08, C107 1.41, C112 1.48, Ru106 2.14"}, "bader_charges_e": {"N94": -1.57, "H95": -0.02, "Ru106": 0.96, "C107": -0.09, "C108": -0.07, "C111": -0.11, "C112": -0.07, "C113": -0.11}, "gap_eV": {"r²SCAN+rVV10": 2.16, "HSE06-D3(BJ)": 3.24}, "dipole_e_Å": 0.48, "other_bonds_since_the_reactants": "H95–Ru106 formed, and Ru106–C124, Ru106–C125, Ru106–C126 and Ru106–C127 parted"}, {"state": "the surface after the step", "is": "a minimum", "lengths_Å": {"Ru106–N94": 1.99}, "bonded_neighbours_Å": {"N94": "H96 1.02, Si62 1.71, Ru106 1.99", "Ru106": "N94 1.99, N123 2.02, N66 2.21, N56 2.37, N103 2.41, Si51 2.59"}, "bader_charges_e": {"N94": -1.62, "Ru106": 0.87}, "gap_eV": {"r²SCAN+rVV10": 1.49, "HSE06-D3(BJ)": 2.81}, "band_edges_from_the_vacuum_eV": {"r²SCAN+rVV10": {"highest_filled": -4.31, "lowest_empty": -2.82}, "HSE06-D3(BJ)": {"highest_filled": -5.03, "lowest_empty": -2.22}}, "dipole_e_Å": -0.21, "other_bonds_since_the_reactants": "Si51–Ru106, N56–Ru106, N66–Ru106 and N103–Ru106 formed, and Ru106–C124, Ru106–C125, Ru106–C126 and Ru106–C127 parted"}, {"state": "the settled product", "bonded_neighbours_Å": {"N94": "H96 1.01, Si62 1.70, Ru106 1.98", "Ru106": "N94 1.98, N123 1.99, N56 2.40"}, "bader_charges_e": {"N94": -1.63, "Ru106": 0.92}, "moments_muB": {"cell": 2.0, "Ru106": 1.66}, "gap_eV": {"r²SCAN+rVV10": 1.22, "HSE06-D3(BJ)": 2.53}, "dipole_e_Å": -0.17}], "notes_on_the_results": {"doubts": ["The single point of the surface after the step has a force of 0.33 eV/Å, where the run that made its structure had 0.02."]}}], "rates": {"about": "Rates are by transition-state theory, from each named method's energies on r²SCAN+rVV10's structures, with a value for each temperature. The spread is the range of the methods' logarithms. rev-vdW-DF2 and optB88-vdW are close kin, so their agreement shows little. Gases are ideal, with their translation, rigid rotation, symmetry number and spin. Calculated vibrations are r²SCAN+rVV10's harmonic ones, of the whole molecule and of the surface's light atoms that it engages. A small imaginary one counts as real, and any under 50 cm⁻¹ is raised to that. Every site is taken to cover 0.2 nm², to match the calculated one, to ignore its neighbours and to trap each molecule that strikes it while it's empty. Desorption follows from that by detailed balance. “At once” marks a constant over kT/h, about 10¹³ s⁻¹, where this theory fails and no spread is given. A reaction's rate is how fast an unreacted site is converted for good, if that were its only reaction. A product can fall back until its by-product leaves, or until a further step uses it up, which is assumed to take a second. Only the time that a site spends unreacted is counted, so a rate can exceed that step's. The rate includes the wait for a molecule, so it can't exceed the collisions, and methods that all reach that limit may still differ on the barrier. Tunnelling, other conformers and a weakly bound molecule's free gliding are left out, so the spread isn't the whole error. These are single steps on an ideal face, and not rates of growth.", "celsius": [150, 250, 350, 450], "gas_pressure_Pa": 10, "log10_collisions_with_a_site_per_second": [4.2, 4.2, 4.1, 4.1], "the_whole_molecule": {"vibrations": "calculated", "entropy_of_adsorption_J_per_mol_K_at_250_C_and_1_bar": -191, "desorption": {"log10_prefactor_per_second_at_250_C": 17.9, "arrhenius_activation_energy_eV_at_250_C": {"r²SCAN+rVV10": 0.82, "rev-vdW-DF2": 0.74, "optB88-vdW": 1.0, "HSE06-D3(BJ)": 0.93, "ωB97M-V": 0.94}, "log10_rate_constant_per_second": {"r²SCAN+rVV10": [8.1, 10.0, 11.3, 12.1], "rev-vdW-DF2": [9.1, 10.8, 11.9, 12.7], "optB88-vdW": [5.9, 8.2, 9.8, 10.9], "HSE06-D3(BJ)": [6.8, 9.0, 10.4, 11.4], "ωB97M-V": [6.7, 8.9, 10.3, 11.3], "spread": [3.2, 2.6, 2.1, 1.8]}}, "log10_share_of_sites_taken_if_it_did_not_react": {"r²SCAN+rVV10": [-3.9, -5.8, -7.1, -8.1], "rev-vdW-DF2": [-4.9, -6.6, -7.8, -8.6], "optB88-vdW": [-1.7, -4.1, -5.7, -6.8], "HSE06-D3(BJ)": [-2.6, -4.8, -6.3, -7.3], "ωB97M-V": [-2.5, -4.7, -6.2, -7.3], "spread": [3.2, 2.5, 2.1, 1.8]}}, "reactions": [{"equation": "N–H* + Ru(EtCp)(NC₄H₄) → N–Ru(EtCp)* + pyrrole", "vibrations": "calculated", "over_its_transition_state_from_the_bound_molecule": {"log10_prefactor_per_second_at_250_C": 12.2, "arrhenius_activation_energy_eV_at_250_C": {"r²SCAN+rVV10": 1.13, "rev-vdW-DF2": 1.07, "optB88-vdW": 1.07, "HSE06-D3(BJ)": 1.21, "ωB97M-V": 1.45}, "log10_rate_constant_per_second": {"r²SCAN+rVV10": [-1.2, 1.4, 3.1, 4.4], "rev-vdW-DF2": [-0.6, 1.9, 3.5, 4.7], "optB88-vdW": [-0.6, 1.9, 3.5, 4.7], "HSE06-D3(BJ)": [-2.2, 0.5, 2.4, 3.8], "ωB97M-V": [-5.0, -1.7, 0.5, 2.1], "spread": [4.4, 3.6, 3.0, 2.6]}}, "log10_reverse_rate_constant_per_second": {"r²SCAN+rVV10": ["at once", "at once", "at once", "at once"], "rev-vdW-DF2": ["at once", "at once", "at once", 13.1], "optB88-vdW": ["at once", 13.0, 13.0, 13.1], "HSE06-D3(BJ)": ["at once", "at once", 13.1, 13.1], "ωB97M-V": [12.6, 12.7, 12.8, 12.8]}, "log10_chance_that_a_colliding_molecule_reacts_before_it_leaves": {"r²SCAN+rVV10": [-9.8, -8.9, -8.3, -7.9], "rev-vdW-DF2": [-9.8, -9.0, -8.4, -8.0], "optB88-vdW": [-6.6, -6.4, -6.3, -6.2], "HSE06-D3(BJ)": [-9.1, -8.4, -8.0, -7.6], "ωB97M-V": [-11.8, -10.6, -9.8, -9.2], "spread": [5.2, 4.2, 3.5, 3.0]}, "log10_rate_per_site_per_second_if_it_were_the_only_reaction": {"r²SCAN+rVV10": [-5.6, -4.8, -4.2, -3.8], "rev-vdW-DF2": [-5.6, -4.8, -4.3, -3.9], "optB88-vdW": [-2.4, -2.2, -2.1, -2.1], "HSE06-D3(BJ)": [-4.9, -4.3, -3.8, -3.5], "ωB97M-V": [-7.6, -6.5, -5.7, -5.1], "spread": [5.2, 4.3, 3.6, 3.0]}}, {"equation": "N–H* + Ru(EtCp)(NC₄H₄) → N–Ru(NC₄H₄)* + EtCpH", "note": "By r²SCAN+rVV10 at 150 °C its product mostly falls back, so its rate rests on the assumed further step, and would be higher if that is quicker.", "vibrations": "calculated", "over_its_transition_state_from_the_bound_molecule": {"log10_prefactor_per_second_at_250_C": 13.1, "log10_rate_constant_per_second": {"r²SCAN+rVV10": [-10.1, -5.7, -2.7, -0.5], "rev-vdW-DF2": [-8.2, -4.1, -1.3, 0.7], "optB88-vdW": [-7.6, -3.6, -0.9, 1.0], "HSE06-D3(BJ)": [-11.8, -7.0, -3.8, -1.5], "ωB97M-V": [-15.5, -10.0, -6.3, -3.6], "spread": [7.9, 6.4, 5.4, 4.6]}}, "log10_rate_per_site_per_second_if_it_were_the_only_reaction": {"r²SCAN+rVV10": [-24.8, -22.8, -20.0, -16.7], "rev-vdW-DF2": [-24.4, -22.4, -18.7, -15.6], "optB88-vdW": [-20.6, -19.4, -16.7, -13.9], "HSE06-D3(BJ)": [-25.3, -23.1, -19.2, -16.0], "ωB97M-V": [-29.0, -23.9, -19.5, -16.2], "spread": [8.4, 4.5, 3.3, 2.8]}}]}, "run_times": ["placing of the adsorbate's starts, by geometry alone: 5 s on 4 vCPUs (Intel Xeon).", "relaxations with a learned potential, and not DFT, 2 runs (131 atoms): 2 to 61 s each on one shared H100.", "anneals by molecular dynamics, and relaxations with a learned potential, and not DFT, 4 runs (114 to 131 atoms): 34 to 94 s each on one shared H100.", "search for poses with the learned potential PET-MAD-S 1.6.0 and D3 (131 atoms): 1,259 s on 16 vCPUs (AMD EPYC).", "r²SCAN+rVV10 relaxation, with the learned potential PET-MAD choosing the steps, 21 runs (105 to 131 atoms): 31 to 318 s each on 16 vCPUs (AMD EPYC, Intel Xeon).", "r²SCAN+rVV10 single point, with a search for lower electronic states, 32 runs (105 to 131 atoms): 36 to 359 s each on 16 vCPUs (AMD EPYC, Intel Xeon).", "r²SCAN+rVV10 relaxation of a molecule in the DFT code, with the learned potential PET-MAD choosing the steps (26 atoms): 93 s on 16 vCPUs (AMD EPYC).", "r²SCAN+rVV10 single point of a molecule in the DFT code, with a search for lower electronic states (26 atoms): 46 s on 16 vCPUs (AMD EPYC).", "search for the step's paths with the learned potential PET-MAD and D3(BJ), 2 runs (131 atoms): 5,115 to 12,914 s each on 32 vCPUs (AMD EPYC).", "first guesses at the step's saddles with the learned potential PET-MAD and D3(BJ), 2 runs (131 atoms): 509 to 623 s each on 16 vCPUs (AMD EPYC).", "searches for saddles and their ends with a learned potential, and not DFT, 6 runs (131 atoms): 25 to 428 s each on one shared H100.", "turning groups about their bonds, with no energies, 2 runs: 2 to 3 s each on 4 vCPUs (Intel Xeon).", "checks of the proposed structures with the learned potential PET-MAD and D3(BJ), 2 runs (131 atoms): 551 to 3,257 s each on 8 vCPUs (AMD EPYC).", "r²SCAN+rVV10 search for saddles and their ends in the DFT code, with the learned potential PET-MAD choosing the steps, 3 runs (131 atoms): 1,500 to 7,563 s each on 32 vCPUs (Intel Xeon).", "r²SCAN+rVV10 search for saddles and their ends in the DFT code, with the learned potential PET-MAD choosing the steps, 6 runs (131 atoms): 1,000 to 2,721 s each on 16 vCPUs (AMD EPYC, Intel Xeon).", "r²SCAN+rVV10 relaxation of a molecule in the DFT code, with the learned potential PET-MAD choosing the steps, 3 runs (10 to 17 atoms): 34 to 80 s each on 8 vCPUs (Intel Xeon).", "r²SCAN+rVV10 single point of a molecule in the DFT code, with a search for lower electronic states, 3 runs (10 to 17 atoms): 24 to 154 s each on 8 vCPUs (AMD EPYC, Intel Xeon).", "rev-vdW-DF2 single point of a molecule in the DFT code, with a search for lower electronic states (26 atoms): 108 s on 16 vCPUs (Intel Xeon).", "optB88-vdW single point of a molecule in the DFT code, with a search for lower electronic states (26 atoms): 20 s on 16 vCPUs (AMD EPYC).", "HSE06-D3(BJ) single point of a molecule in the DFT code, with a search for lower electronic states (26 atoms): 156 s on 16 vCPUs (Intel Xeon).", "ωB97M-V single point of a molecule in the DFT code, with a search for lower electronic states (26 atoms): 118 s on 16 vCPUs (AMD EPYC).", "rev-vdW-DF2 single point of a molecule in the DFT code, with a search for lower electronic states, 3 runs (10 to 17 atoms): 18 to 61 s each on 8 vCPUs (AMD EPYC, Intel Xeon).", "optB88-vdW single point of a molecule in the DFT code, with a search for lower electronic states, 3 runs (10 to 17 atoms): 19 to 59 s each on 8 vCPUs (AMD EPYC, Intel Xeon).", "HSE06-D3(BJ) single point of a molecule in the DFT code, with a search for lower electronic states, 3 runs (10 to 17 atoms): 21 to 86 s each on 8 vCPUs (AMD EPYC, Intel Xeon).", "ωB97M-V single point of a molecule in the DFT code, with a search for lower electronic states, 3 runs (10 to 17 atoms): 54 to 247 s each on 8 vCPUs (AMD EPYC, Intel Xeon).", "rev-vdW-DF2 single point, with a search for lower electronic states, 4 runs (105 to 131 atoms): 25 to 82 s each on 16 vCPUs (AMD EPYC, Intel Xeon).", "optB88-vdW single point, with a search for lower electronic states, 4 runs (105 to 131 atoms): 31 to 111 s each on 16 vCPUs (AMD EPYC, Intel Xeon).", "HSE06-D3(BJ) single point, with a search for lower electronic states (105 atoms): 18 s on one H200.", "ωB97M-V single point, with a search for lower electronic states (105 atoms): 30 s on one H100.", "rev-vdW-DF2 single points on 5 structures in the DFT code, with a search for lower electronic states, 2 runs (131 atoms): 219 to 281 s each on 16 vCPUs (AMD EPYC, Intel Xeon).", "optB88-vdW single points on 5 structures in the DFT code, with a search for lower electronic states, 2 runs (131 atoms): 262 to 339 s each on 16 vCPUs (Intel Xeon).", "HSE06-D3(BJ) single points on 5 structures in the DFT code, with a search for lower electronic states, 2 runs (131 atoms): 1,958 to 2,313 s each on 16 vCPUs (Intel Xeon).", "ωB97M-V single points on 5 structures in the DFT code, with a search for lower electronic states, 2 runs (131 atoms): 4,686 to 8,673 s each on 16 vCPUs (AMD EPYC, Intel Xeon).", "rev-vdW-DF2 single points on 6 structures in the DFT code, with a search for lower electronic states (131 atoms): 295 s on 16 vCPUs (AMD EPYC).", "optB88-vdW single points on 6 structures in the DFT code, with a search for lower electronic states (131 atoms): 807 s on 16 vCPUs (Intel Xeon).", "HSE06-D3(BJ) single points on 6 structures in the DFT code, with a search for lower electronic states (131 atoms): 3,881 s on 16 vCPUs (Intel Xeon).", "ωB97M-V single points on 6 structures in the DFT code, with a search for lower electronic states (131 atoms): 6,614 s on 16 vCPUs (AMD EPYC).", "r²SCAN+rVV10 force constants by finite differences in the DFT code, 32 runs (26 to 131 atoms): 187 to 1,234 s each on 16 vCPUs (AMD EPYC, Intel Xeon).", "HSE06-D3(BJ) single point, with a search for lower electronic states, 3 runs (114 to 131 atoms): 372 to 468 s each on 16 vCPUs (AMD EPYC, Intel Xeon).", "ωB97M-V single point, with a search for lower electronic states, 3 runs (114 to 131 atoms): 1,087 to 1,733 s each on 16 vCPUs (AMD EPYC, Intel Xeon).", "r²SCAN+rVV10 force constants by finite differences in the DFT code, 2 runs (10 to 17 atoms): 651 to 1,229 s each on 8 vCPUs (Intel Xeon)."]}